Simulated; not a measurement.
{"formula": "Cs2CdSn3Se8", "space_group": "P2_12_12_1", "property": "point defect", "of": {"defect": "Cd vacancy"}, "method": {"name": "HSE06 supercell at one k-point, with the atoms held where r²SCAN+rVV10 left them after a search in PBEsol, and corrected for its size", "program": "VASP 6.6.1, with our DFT code for the band gap and the permittivities, and pydefect 0.10.1 for the correction"}, "notes": ["Charges from +2 to −2 were calculated, in a supercell of 112 atoms whose images lie 15.0 Å apart. There, at one mean-value k-point, away from Γ, VASP relaxed 41 defect structures with PBEsol, and then, with r²SCAN+rVV10, the best at each charge that the defect held. A relaxation stops, often at its first step in the second functional, once it is predicted to gain under 4 meV more in the first or 8 meV in the second, and that gain is counted. One that runs out of steps may have up to 50 meV left. The size correction (after Kumagai and Oba) uses a static permittivity taken as 7.8 to 11.7 by axis. In our DFT code's perturbation theory with r²SCAN a polar vibration is too near zero in frequency to fix the permittivity, and that vibration is taken as real and very soft.", "The remaining notes are on the crystal's structure and ground state.", "The gap in r²SCAN+rVV10 is typically 20 to 30% too narrow, by our tests."], "caution": "Some of these results are doubtful; see the notes after them.", "structure": {"cell": {"a": 7.962, "b": 12.67, "c": 18.559}, "sites": [["Cs", "4a", 0.2442, 0.1844, 0.1565], ["Cs", "4a", 0.249, 0.8787, 0.0499], ["Cd", "4a", 0.0169, 0.9978, 0.3461], ["Sn", "4a", 0.0077, 0.479, 0.6535], ["Sn", "4a", 0.2341, 0.4258, 0.9847], ["Sn", "4a", 0.2393, 0.4433, 0.3231], ["Se", "4a", 0.0088, 0.1163, 0.9499], ["Se", "4a", 0.0151, 0.107, 0.7376], ["Se", "4a", 0.0253, 0.8751, 0.2298], ["Se", "4a", 0.0337, 0.8682, 0.4587], ["Se", "4a", 0.2358, 0.6323, 0.1588], ["Se", "4a", 0.2352, 0.6239, 0.9542], ["Se", "4a", 0.2411, 0.8596, 0.8506], ["Se", "4a", 0.2411, 0.6418, 0.3546]], "relaxed_in": "r²SCAN+rVV10", "starting_structure": "a measured one from the Crystallography Open Database"}, "values": {"host_band_gap_eV": 2.02, "stable_charges": [2, 0, -2], "further_charges_may_be_stable": true, "transition_levels": [{"charges": "+2/0", "above_valence_band_eV": 0.51, "below_conduction_band_eV": 1.51}, {"charges": "0/-2", "above_valence_band_eV": 1.73, "below_conduction_band_eV": 0.29}]}, "ground_state": {"method": "r²SCAN+rVV10", "program": "our DFT code", "energy_above_hull_meV_per_atom": 0, "magnetic_order": "none"}, "notes_on_the_results": {"notes": ["VASP then ran HSE06 on five of the defect's structures and on the perfect cell, with the atoms held. Those are the states that were stable in r²SCAN or might become so, and the hybrid hasn't tested any other charge. The valence-band top is the perfect cell's highest level, moved by r²SCAN's step from its k-point to the true top, and the gap of 2.0 eV is HSE06's by our DFT code. These values leave out spin–orbit coupling, which narrows the ground state's gap by 0.08 eV.", "As the Fermi level rises through the gap, the defect's charge goes from +2 to 0, then −2. (+2/0) lies 0.51 eV above the valence-band top and 1.51 eV below the conduction-band bottom. It takes more than one electron at once, but there the charge +1 lies 0.03 eV higher, so near that a negative U isn't shown. (0/−2) lies 1.73 eV above the valence-band top and 0.29 eV below the conduction-band bottom. It takes more than one electron at once (negative U), and there the charge −1 lies 0.13 eV higher.", "Counting from the valence-band top, the study from r²SCAN+rVV10's energies, in the same gap, has (+2/+1) at 0.41 eV; (+1/0) at 0.48 eV; (0/−2) at 1.57 eV.", "At a charge of −2, its 4 nearest Se (at first 2.65 Å away) move by up to 0.1 Å outwards and 0.5 Å inwards. At a charge of 0, one Se atom nearby moves 1.2 Å towards the site, and then has 1 Se at 2.40 Å and 1 Sn at 2.59 Å, while 2 other Se atoms move 0.9 to 1.0 Å. At a charge of +2, one Se atom nearby moves 2.1 Å, into the empty site, and then has 2 Se at 2.37 to 2.40 Å and 1 Sn at 2.89 Å.", "At a charge of 0 or above, the vacancy's holes can bond the anions around it in many ways. So further starting structures brought those anions together, or moved one towards the empty site. The most promising new structures, if any, were also relaxed in r²SCAN+rVV10, and count where it finds them clearly lower. A still lower one isn't ruled out. That near the conduction-band bottom, and at so high a charge, (0/−2) may not lie in the gap at all, given the error of the correction for the cell's size.", "At a charge of +2 it has in effect become Se on Cd's site beside a vacancy of Se. No barrier to that change was calculated, so a plain vacancy may persist, with other levels. Only the nearest neighbours are listed, so longer bonds may be left out.", "The study in r²SCAN has these doubts, which the hybrid hasn't tested. With the Fermi level at the valence-band top, Sn on Cd's site and a distant vacancy of Sn together cost 1.9 eV less, so there this vacancy may turn into such a pair."], "on_the_method": {"known_error": "This sort of defect wasn't checked systematically, but donors' levels deeper than 0.1 eV were 0.3 eV from measured ones on average, and anion vacancies' 0.5 eV."}}, "run_times": {"this_property": ["Our DFT code, r²SCAN single point, 2 runs (56 atoms): 22 s (6 k-points) and 2.6 min (24 k-points) on 16 vCPUs.", "Our DFT code, r²SCAN single point with band energies, 3 runs (56 atoms, 6 k-points): from 2.4 min (bands at 27 k-points) to 6.4 min (bands at 14 k-points) on 16 vCPUs (Intel Xeon), summing to 13 min.", "Our DFT code, HSE06 single point with band energies (56 atoms, 4 k-points, bands at 1 k-point): 24 min on 32 vCPUs (Intel Xeon).", "Our DFT code, r²SCAN single point with band energies (56 atoms, 18 k-points, bands at 4 k-points): 55 s on 16 vCPUs (AMD EPYC).", "Our DFT code, r²SCAN DFPT Γ-point phonons, permittivity and Born charges with their ground state (56 atoms, 12 k-points, 24-point k-mesh for the density and further k-points of its own for the field's response): 31 min on 16 vCPUs (AMD EPYC).", "pydefect, finite-size charge corrections, 36 runs: 2 to 4 s each on 4 vCPUs, summing to 86 s.", "Its runs, timed or not, include those on the perfect crystal, and the semilocal search for the defect's structures."]}}